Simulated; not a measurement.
{"formula": "Ca12Al14O33", "space_group": "I-4", "property": "the optical frequencies, with the atoms that move in each", "method": {"name": "lattice dynamics at Γ, starting from the crystal as relaxed in HSEsol", "program": "our DFT code", "run_in": "HSEsol", "as_run": ["Our DFT code calculated the vibrations at Γ by perturbation theory in HSEsol, for the relaxed crystal. The force constants come from a coarser k-mesh than usual, and are corrected by the change that r²SCAN shows between the two."], "in_general": "The harmonic frequencies at the zone centre of the primitive cell are calculated in the ground state's own method and magnetic order, for a metal or an insulator. They leave out the longitudinal shift, anharmonicity and the rest of the zone, so they can't show that a crystal is stable. Against 15 or more crystals' measurements, r²SCAN's and HSE06's highest frequency was typically 2 or 3% off, more if soft. Our DFT code gives the force constants, or VASP the forces on displaced atoms, from which our own scripts take them. The scripts impose the crystal's symmetry and the acoustic sum rule, and find the modes.", "caveats": ["The real crystal has an extra oxide ion in a sixth of its cages, at random. This is an ordered model of it."]}, "notes": ["Our DFT code calculated the vibrations at Γ by perturbation theory in HSEsol, for the relaxed crystal. The force constants come from a coarser k-mesh than usual, and are corrected by the change that r²SCAN shows between the two."], "caution": "Some of these results are doubtful; see the notes after them.", "values": {"lowest_optical_vibration_at_Γ_in_cm⁻¹": 15, "highest_vibration_at_Γ_without_the_longitudinal_shift_in_cm⁻¹": 946}, "structure": {"cell": {"a": 11.924, "c": 11.827}, "sites": [["Ca", "4e", 0, 0, 0.3216], ["Ca", "4f", 0, 0.5, 0.5139], ["Ca", "8g", 0.1118, 0.247, 0.1229], ["Ca", "8g", 0.1349, 0.7541, 0.6233], ["Al", "2a", 0, 0, 0], ["Al", "2c", 0, 0.5, 0.25], ["Al", "8g", 0.0166, 0.7692, 0.8568], ["Al", "8g", 0.0181, 0.7305, 0.3927], ["Al", "8g", 0.1259, 0.2503, 0.6257], ["O", "2b", 0, 0, 0.5], ["O", "8g", 0.035, 0.1914, 0.7231], ["O", "8g", 0.0369, 0.3087, 0.5254], ["O", "8g", 0.0584, 0.5971, 0.3413], ["O", "8g", 0.0602, 0.8933, 0.9208], ["O", "8g", 0.0675, 0.3182, 0.9366], ["O", "8g", 0.0694, 0.1937, 0.3069], ["O", "8g", 0.1476, 0.7117, 0.8155], ["O", "8g", 0.1537, 0.7793, 0.4279]], "relaxed_in": "HSEsol", "starting_structure": "a calculated one from the Alexandria database"}, "notes_on_the_results": {"notes": ["Optical vibrations at Γ in cm⁻¹, each with the element that has the largest share of its kinetic energy: 15 (×2, 79% O), 72 (71% Ca), 76 (×2, 74% O), 106 (46% O), 124 (×2, 52% O), 138 (×2, 52% Ca), 139 (54% O), 144 (50% Ca), 149 (67% Ca), 155 (×2, 40% O), 158 (56% Ca), 158 (46% Ca), 161 (×2, 60% Ca), 162 (45% O), 164 (48% Ca), 171 (×2, 75% Ca), 173 (67% Ca), 178 (45% Ca), 179 (×2, 45% Ca), 182 (54% Ca), 184 (46% Ca), 187 (57% Ca), 188 (×2, 48% Ca), 189 (76% Ca), 191 (45% O), 196 (×2, 56% Ca), 209 (×2, 69% Ca), 211 (54% O), 213 (54% O), 219 (×2, 48% O), 223 (49% Ca), 229 (×2, 51% O), 239 (47% O), 241 (×2, 48% O), 242 (50% O), 243 (69% O), 252 (62% Ca), 252 (68% O), 255 (45% O), 256 (×2, 54% Ca), 265 (65% Ca), 265 (×2, 58% O), 268 (47% Ca), 270 (×2, 57% Ca), 273 (56% O), 275 (62% O), 277 (×2, 59% O), 278 (63% O), 283 (65% O), 286 (×2, 58% O), 290 (44% Ca), 298 (×2, 56% O), 299 (59% O), 301 (67% O), 309 (70% O), 313 (×2, 62% O), 316 (76% O), 320 (79% O), 322 (×2, 68% O), 329 (80% O), 340 (87% O), 344 (×2, 54% O), 349 (69% O), 352 (47% O), 354 (×2, 47% O), 358 (47% O), 364 (×2, 52% O), 366 (66% O), 383 (67% O), 389 (×2, 75% O), 395 (77% O), 395 (81% O), 405 (×2, 62% O), 409 (80% O), 415 (65% O), 416 (75% O), 418 (×2, 75% O), 422 (74% O), 425 (×2, 76% O), 430 (76% O), 441 (76% O), 447 (×2, 78% O), 447 (75% O), 449 (80% O), 454 (62% O), 462 (×2, 60% O), 515 (×2, 58% O), 524 (63% O), 527 (70% O), 530 (62% O), 551 (62% O), 572 (69% O), 583 (×2, 61% O), 585 (62% O), 588 (54% Al), 598 (×2, 50% Al), 606 (61% O), 616 (×2, 63% Al), 619 (56% Al), 630 (×2, 68% Al), 630 (54% Al), 641 (65% Al), 646 (71% Al), 654 (56% Al), 663 (×2, 62% Al), 783 (71% O), 793 (×2, 58% O), 794 (58% O), 827 (×2, 67% O), 828 (62% O), 830 (75% O), 836 (×2, 70% O), 836 (74% O), 849 (×2, 74% O), 855 (73% O), 865 (72% O), 866 (×2, 72% O), 866 (71% O), 869 (55% O), 891 (79% O), 898 (83% O), 900 (85% O), 900 (×2, 76% O), 906 (85% O), 912 (×2, 81% O), 930 (81% O), 932 (76% O), 943 (×2, 75% O), 946 (74% O). In a polar crystal these are the transverse frequencies.", "The lowest frequency is too near zero to tell whether the crystal would distort, since for such a vibration a real one under 20 cm⁻¹ can't be told from an imaginary one.", "Each element's frequency in cm⁻¹, if one of its atoms moved in every primitive cell, all in step, with the other atoms held, as a root mean square over sites and directions: Ca 239, Al 556 and O 531. The root mean square of all the frequencies at Γ, with the three acoustic ones as zero, is 493 cm⁻¹."], "on_the_method": {"caveats": ["The lowest frequency is too near zero to tell whether the crystal would distort, since for such a vibration a real one under 20 cm⁻¹ can't be told from an imaginary one."]}}, "run_times": {"this_calculation": ["Our DFT code, HSEsol DFPT Γ-point phonons with their ground state (59 atoms, 4 k-points): 3.7 h on 32 vCPUs (Intel Xeon).", "Our DFT code, r²SCAN DFPT Γ-point phonons with their ground state, 2 runs (59 atoms): 79 s (4 k-points) and 4.2 min (3×3×3 k-mesh) on 16 vCPUs (AMD EPYC).", "Together these used 120 vCPU-hours."]}}